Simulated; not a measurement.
{"formula": "La7NiPt4", "space_group": "Cm", "property": "orbital make-up of the electronic states", "method": {"name": "r²SCAN, with Löwdin's projections of the states", "program": "our DFT code", "known_error": "In our tests on 61 crystals, our DFT code and VASP agreed within 0.05 eV on a centre and 1 point on a share nine times in ten, but another choice of orbitals often changes a share by 10 to 60% of itself, and typically moves a centre by 0.1 eV, or by 0.3 for an early metal's d and 0.7 for a metal's p."}, "notes": ["Our DFT code projects the states on free atoms' orbitals, made orthogonal by Löwdin's method, and our own script averages over energy, so counts and shares are approximate.", "A shell's centre is the mean energy of the middle 80% of its filled states, over all its element's atoms, and its marks are the means around their 10% and 90% points. Its count includes its share of the bonds, so a formally empty shell has one too.", "Energies are from the Fermi level, and states are counted down to −12 eV, or −17 for La 5d. A shell may have gaps between its marks, so its centre is a mean and needn't be a level. Weight in a distant band can pull a mark far out, and the centre too.", "Densities of states are of both spins, and are converged to about 5%, except beside narrow peaks and in dips. Those at the Fermi level are averaged over about 0.1 eV, so beside a steep edge they take in its tail.", "The rest of the states lies in shells that aren't named, such as most elements' outer s, or in no orbital, as between the atoms. Most metals' empty p shells aren't projected on, so their neighbours' counts and shares take in part of that weight.", "The d shell of La is wide enough to take in part of the neighbours' states, so its weight in the filled states and at the Fermi level can be too high.", "The f shell of La is empty in the free atom, so its count is mixed in from other states, and its weight in the filled states and at the Fermi level depends much on the projection.", "These states are calculated without spin–orbit coupling, which would split Pt 5d."], "structure": {"cell": {"a": 13.888, "b": 4.101, "c": 12.648, "beta": 103.98}, "sites": [["La", "2a", 0, 0, 0], ["La", "2a", 0.0846, 0, 0.5632], ["La", "2a", 0.3036, 0, 0.4195], ["La", "2a", 0.3863, 0, 0.7288], ["La", "2a", 0.5492, 0, 0.2767], ["La", "2a", 0.6973, 0, 0.8343], ["La", "2a", 0.7777, 0, 0.1417], ["Ni", "2a", 0.1589, 0, 0.2069], ["Pt", "2a", 0.0419, 0, 0.7815], ["Pt", "2a", 0.344, 0, 0.9648], ["Pt", "2a", 0.7396, 0, 0.5986], ["Pt", "2a", 0.9289, 0, 0.3523]], "relaxed_in": "r²SCAN", "starting_structure": "a calculated one from the Alexandria database"}, "values": {"filled_shells": {"La 5d": {"electrons_per_atom": 2.1, "centre_eV": -2.27, "lower_mark_eV": -4.2, "upper_mark_eV": -0.3}, "La 4f": {"electrons_per_atom": 0.2, "centre_eV": -2.33, "lower_mark_eV": -4.0, "upper_mark_eV": -0.2}, "Ni 3d": {"electrons_per_atom": 8.9, "centre_eV": -2.17, "lower_mark_eV": -2.4, "upper_mark_eV": -2.0}, "Pt 5d": {"electrons_per_atom": 8.9, "centre_eV": -3.7, "lower_mark_eV": -4.3, "upper_mark_eV": -3.2}}, "states_at_the_fermi_level_per_eV_per_atom": 0.8, "mean_states_per_eV_per_atom_in_ranges_from_the_fermi_level": {"−1.5 to 0 eV": 0.57, "−0.3 to 0 eV": 0.71, "0 to 0.3 eV": 0.93, "0 to 1.5 eV": 1.32}, "shares_at_the_fermi_level_percent": {"La 5d": 68, "La 4f": 7, "Pt 5d": 3, "Ni 3d": 2, "the rest": 19}, "states_at_the_fermi_level_per_eV_per_atom_of_its_element": {"La 5d": 0.94, "La 4f": 0.1, "Ni 3d": 0.2, "Pt 5d": 0.083}}, "ground_state": {"method": "r²SCAN", "program": "our DFT code", "energy_above_hull_meV_per_atom": 33, "magnetic_order": "none"}, "notes_on_the_results": {"notes": ["Within 1.5 eV of the Fermi level the density of states, per eV and atom and averaged over about 0.1 eV, is highest (1.67) at +1.15 eV. Within 1.5 eV of the Fermi level it is lowest (0.31) at the lower end of that range."]}, "run_times": {"this_property": ["Our DFT code, r²SCAN single point with density of states (12 atoms, 243 k-points, 1,734-point k-mesh for the density of states): 3.7 min on 16 vCPUs (AMD EPYC)."]}}